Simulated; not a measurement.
{"formula": "Zr2ON2", "space_group": "P1", "property": "relaxed structure and formation energy", "method": {"name": "r²SCAN", "program": "dft", "known_error": "On compounds other than oxides and halides in our tests, it missed measured formation enthalpies by 0.06 eV per atom and volumes by 1.6% on average. Its competing phases and elements may have used any of our builds. Put on one zero, their energies agreed within 0.13 meV per atom in nine of ten, but about one magnetic run in fifty ended in another state."}, "notes": ["A learned potential took the relaxation's first steps, and DFT finished it. No distortion of lower symmetry was looked for, except any that an order of spins or orbitals brings, so the crystal may be unstable against one.", "The hull is built from a list of measured and predicted phases of these elements, in the same method. Most of those were relaxed by a learned potential and then loosely by DFT, which in a few left the potential's cell as it was.", "In our tests the cohesive energies of 22 transition metals missed by 0.4 eV per atom on average, and a compound carries its elements' errors in proportion.", "A label such as Zr1 counts that element's sites, in the structure's order.", "The formation energy is relative to ω-Zr (lower in r²SCAN than its usual form), O₂ molecules and N₂ molecules.", "The gap in r²SCAN is typically 20 to 30% too narrow, by our tests."], "structure": {"cell": {"a": 8.776, "b": 8.777, "c": 8.784, "alpha": 109.26, "beta": 109.42, "gamma": 109.55}, "sites": [["Zr", "1a", 0, 0, 0], ["Zr", "1a", 0.0013, 0.5014, 0.5112], ["Zr", "1a", 0.0399, 0.7513, 0.2844], ["Zr", "1a", 0.2193, 0.4704, 0.2501], ["Zr", "1a", 0.2425, 0.2879, 0.5348], ["Zr", "1a", 0.2484, 0.787, 0.036], ["Zr", "1a", 0.2773, 0.0266, 0.7485], ["Zr", "1a", 0.4685, 0.2497, 0.2164], ["Zr", "1a", 0.4869, 0.5004, 0], ["Zr", "1a", 0.5026, 0.9899, 0.4947], ["Zr", "1a", 0.5292, 0.755, 0.7889], ["Zr", "1a", 0.7117, 0.9684, 0.2524], ["Zr", "1a", 0.7499, 0.712, 0.4634], ["Zr", "1a", 0.7517, 0.2057, 0.9668], ["Zr", "1a", 0.791, 0.5335, 0.7518], ["Zr", "1a", 0.9713, 0.2475, 0.7163], ["O", "1a", 0.2383, 0.2205, 0.2726], ["O", "1a", 0.2599, 0.0358, 0.4814], ["O", "1a", 0.5386, 0.4895, 0.7652], ["O", "1a", 0.5554, 0.2806, 0.0208], ["O", "1a", 0.7222, 0.2733, 0.7377], ["O", "1a", 0.7619, 0.7712, 0.7298], ["O", "1a", 0.7681, 0.7325, 0.2262], ["O", "1a", 0.9474, 0.4671, 0.2242], ["N", "1a", 0.0101, 0.2414, 0.9705], ["N", "1a", 0.0321, 0.7737, 0.5392], ["N", "1a", 0.0427, 0.5305, 0.7724], ["N", "1a", 0.2295, 0.9943, 0.9582], ["N", "1a", 0.2331, 0.2614, 0.7717], ["N", "1a", 0.2697, 0.7295, 0.2672], ["N", "1a", 0.2738, 0.5408, 0.53], ["N", "1a", 0.4539, 0.7227, 0.9865], ["N", "1a", 0.4633, 0.5065, 0.2343], ["N", "1a", 0.4884, 0.9608, 0.7317], ["N", "1a", 0.514, 0.0463, 0.2763], ["N", "1a", 0.7278, 0.4576, 0.4721], ["N", "1a", 0.7375, 0.9634, 0.5154], ["N", "1a", 0.7731, 0.0113, 0.0446], ["N", "1a", 0.9683, 0.2265, 0.4531], ["N", "1a", 0.9829, 0.7618, 0.0349]], "relaxed_in": "r²SCAN", "before_relaxation": {"source": "a calculated one from the Materials Project", "space_group": "P1", "cell": {"a": 8.78, "b": 8.781, "c": 8.788, "alpha": 109.26, "beta": 109.41, "gamma": 109.55}, "sites": [["Zr", "1a", 0, 0, 0], ["Zr", "1a", 0.0013, 0.5015, 0.5113], ["Zr", "1a", 0.0398, 0.7513, 0.2844], ["Zr", "1a", 0.2194, 0.4705, 0.2501], ["Zr", "1a", 0.2426, 0.2879, 0.5348], ["Zr", "1a", 0.2484, 0.787, 0.036], ["Zr", "1a", 0.2773, 0.0266, 0.7487], ["Zr", "1a", 0.4685, 0.2497, 0.2165], ["Zr", "1a", 0.4868, 0.5003, 0], ["Zr", "1a", 0.5025, 0.9899, 0.4947], ["Zr", "1a", 0.5292, 0.7551, 0.789], ["Zr", "1a", 0.7118, 0.9684, 0.2525], ["Zr", "1a", 0.7499, 0.7121, 0.4635], ["Zr", "1a", 0.7517, 0.2058, 0.9669], ["Zr", "1a", 0.7909, 0.5335, 0.7518], ["Zr", "1a", 0.9713, 0.2476, 0.7164], ["O", "1a", 0.2383, 0.2203, 0.2726], ["O", "1a", 0.26, 0.0358, 0.4814], ["O", "1a", 0.5387, 0.4895, 0.7653], ["O", "1a", 0.5554, 0.2807, 0.0209], ["O", "1a", 0.7221, 0.2732, 0.7378], ["O", "1a", 0.7618, 0.7711, 0.7299], ["O", "1a", 0.768, 0.7324, 0.2261], ["O", "1a", 0.9474, 0.4672, 0.2244], ["N", "1a", 0.0102, 0.2415, 0.9706], ["N", "1a", 0.0321, 0.7738, 0.5393], ["N", "1a", 0.0427, 0.5305, 0.7726], ["N", "1a", 0.2296, 0.9942, 0.9582], ["N", "1a", 0.2331, 0.2613, 0.7717], ["N", "1a", 0.2697, 0.7295, 0.2672], ["N", "1a", 0.274, 0.5409, 0.5301], ["N", "1a", 0.4539, 0.7228, 0.9866], ["N", "1a", 0.4633, 0.5066, 0.2345], ["N", "1a", 0.4884, 0.9607, 0.7318], ["N", "1a", 0.5141, 0.0464, 0.2764], ["N", "1a", 0.7278, 0.4575, 0.4722], ["N", "1a", 0.7376, 0.9634, 0.5156], ["N", "1a", 0.7733, 0.0114, 0.0448], ["N", "1a", 0.9684, 0.2265, 0.4531], ["N", "1a", 0.9828, 0.7618, 0.0349]]}}, "values": {"formation_energy_eV_per_atom": -2.397, "energy_above_hull_meV_per_atom": 7, "cohesive_energy_eV_per_atom": 7.16, "band_gap_eV": 2.03, "gap_is_direct": false, "least_direct_gap_eV": 2.15, "density_g_per_cm3": 5.76, "volume_Å3_per_atom": 13.05, "magnetic_order": "none", "dimensions_of_bonding": 3, "is_polar": true, "nearest_neighbours_Å": {"Zr–N": 2.08, "Zr–O": 2.11}, "neighbours": {"Zr1, Zr8, Zr11 and Zr13": "4 N at 2.12 to 2.22 Å and 2 O at 2.16 to 2.30 Å", "Zr2, Zr12 and Zr16": "5 N at 2.11 to 2.26 Å and 1 O at 2.24 to 2.33 Å", "Zr3, Zr5, Zr14 and Zr15": "3 N at 2.08 to 2.21 Å and 3 O at 2.11 to 2.25 Å", "Zr4, Zr7 and Zr10": "4 N at 2.10 to 2.22 Å and 2 O at 2.24 to 2.37 Å", "Zr6": "6 N at 2.18 to 2.26 Å", "Zr9": "3 N (1 at 2.10 and 2 at 2.12 Å) and 3 O (1 at 2.21, 1 at 2.23 and 1 at 2.25 Å) [ZrN₃O₃ octahedron, angles 79 to 104°]", "O1, O2, O3, O4, O5, O6, O7 and O8": "4 Zr at 2.11 to 2.37 Å", "N1, N2, N3, N4, N5, N7, N8, N9, N10, N11, N12, N13, N14, N15 and N16": "4 Zr at 2.08 to 2.26 Å", "N6": "4 Zr at 2.11 to 2.21 Å"}, "shortest_distances_of_other_pairs_Å": {"Zr–Zr": 3.24}, "lowest_mixture_of_other_formulas": [{"formula": "Zr3O3N2", "space_group": "Cm", "share_of_atoms": 0.533, "formation_energy_eV_per_atom": -2.903, "structure_is_from": "the Materials Project"}, {"formula": "Zr3N4", "space_group": "Pnma", "share_of_atoms": 0.467, "formation_energy_eV_per_atom": -1.806, "structure_is_from": "the Materials Project"}], "energy_above_that_mixture_meV_per_atom": -6}, "notes_on_the_results": {"notes": ["Through its 0 to 3 O and 3 to 6 N, each Zr shares edges with 6 Zr, and corners with 6 Zr (Zr–N/O–Zr 119 to 131°).", "The crystal lies 7 meV per atom above another structure of this formula, one from the Materials Project in space group P1 too but with its atoms arranged differently. That structure has a formation energy of −2.404 eV per atom and 13.1 Å³ per atom, and is listed with 40 atoms in its primitive cell. On its own mesh of k-points, that structure's gap is 2.1 eV in r²SCAN.", "No moments survive from a start with parallel spins.", "The band gap is indirect, from the zone-boundary point k = (−0.5, 0.5, 0.5) to Γ. The least direct gap lies at Γ. Here k is in the reciprocal axes of the conventional cell."]}, "run_times": {"relaxation_and_ground_state": ["The learned potential PET-MAD, first guess at the structure, which DFT may not use (40 atoms): 15 s on 4 vCPUs (AMD EPYC).", "r²SCAN single point, 2 runs (40 atoms): 52 s (3×3×3 k-mesh, spin-polarised) and 74 s (96 k-points) on 16 vCPUs (Intel Xeon).", "r²SCAN relaxation (40 atoms, 3×3×3 k-mesh, 6 steps): 19 s on 16 vCPUs (AMD EPYC).", "r²SCAN single point with band energies, 2 runs (40 atoms, 3×3×3 k-mesh): 23 s (bands at 29 k-points) and 2.6 min (bands at 120 k-points) on 16 vCPUs.", "Together these used 88 vCPU-minutes."]}}